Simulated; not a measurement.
{"formula": "ZrNbCo2", "space_group": "P2_1/m", "property": "altermagnetism and spin splitting", "method": {"name": "r²SCAN", "program": "dft", "known_error": "Its classing of a given order agreed with a second analysis for all 137 antiferromagnets in our tests, so it is as sure as the calculated order and structure."}, "notes": ["The remaining notes are on the crystal's structure and ground state.", "r²SCAN puts the magnetic metals Cr, Fe and Co too low in energy beside many of their compounds, so one that has been made can seem unstable, most of all where that element is among its competing phases.", "r²SCAN can give a metal moments that are too large, or that the real one lacks, and can choose the wrong order."], "structure": {"cell": {"a": 5.132, "b": 4.045, "c": 6.229, "beta": 108.56}, "sites": [["Zr", "2e", 0.2181, 0.25, 0.4246], ["Nb", "2e", 0.2244, 0.25, 0.9289], ["Co", "2e", 0.6681, 0.25, 0.2746], ["Co", "2e", 0.6836, 0.25, 0.8176]], "relaxed_in": "r²SCAN", "starting_structure": "a calculated one from the Alexandria database"}, "values": {"is_altermagnet": false, "largest_spin_moment_within_a_sphere_μB": 0.96}, "ground_state": {"method": "r²SCAN", "program": "dft", "energy_above_hull_meV_per_atom": 77, "magnetic_order": "antiferromagnetic"}, "notes_on_the_results": {"notes": ["In the calculated order, spins are opposed in all of the Co1–Co2 pairs at 2.65 Å and in none at 2.87 Å. An element's sites are numbered as they come in the structure. The real crystal's pattern can be another.", "It isn't an altermagnet, since an inversion takes one spin's atoms to the other's, which makes the two spins' bands the same at every k-point. None of the orders that were searched is one."]}}